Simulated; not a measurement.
{"formula": "BiZnF6", "space_group": "R-3", "property": "electric field gradients and quadrupole couplings", "method": {"name": "r²SCAN", "program": "dft", "known_error": "In our tests on 74 crystals, 83 quadrupole couplings of various elements lay typically 10% from the measured ones, and within 25% four times in five, though small ones can be far off."}, "notes": ["The gradients are for atoms at rest. Vzz is the tensor's principal value of largest size. A coupling is the size of eQVzz/h, for the isotope's tabulated quadrupole moment Q (Stone, IAEA, INDC(NDS)-0833, 2021, and for Bi arXiv:2503.19488). The gradients are calculated with harder PAW data than usual, which can change the gradients at elements other than Bi by about a tenth.", "Spin–orbit coupling is left out, which can move the gradients at and beside Bi. In our tests it moved some heavy elements' by next to nothing, and Bi's in Bi₂Se₃ by over half."], "caution": "Some of these results are doubtful; see the notes after them.", "structure": {"cell": {"a": 5.444, "c": 14.412}, "sites": [["Bi", "3a", 0, 0, 0], ["Zn", "3b", 0, 0, 0.5], ["F", "18f", 0.0145, 0.3961, 0.2469]], "relaxed_in": "r²SCAN", "starting_structure": "a calculated one from the Materials Project"}, "values": {"sites": {"Bi": {"Vzz_1e21_V_per_m2": -1.93, "asymmetry": 0.0, "Vzz_axis": "along c", "isotope": "209Bi", "quadrupole_coupling_size_MHz": 19.7, "highest_NQR_line_MHz": 3.28}, "Zn": {"Vzz_1e21_V_per_m2": -0.6, "asymmetry": 0.0, "isotope": "67Zn", "quadrupole_coupling_size_MHz": 1.76, "highest_NQR_line_MHz": 0.527}, "F": {"Vzz_1e21_V_per_m2": 15.2, "asymmetry": 0.14}}}, "ground_state": {"method": "r²SCAN", "program": "dft", "energy_above_hull_meV_per_atom": 53, "magnetic_order": "none"}, "notes_on_the_results": {"notes": ["By Löwdin's projections, Bi's p orbital along the axis of Vzz holds 0.42 electrons, and the two across it 0.41 each on average. These counts move charge from anions to cations, so they compare only between sites with like neighbours, and to about 0.03 electron. In our tests an imbalance of under 0.2 electron followed the gradient poorly.", "At Zn and F, a coarser mesh of k-points may change the gradient by up to a quarter, or by 0.04 × 10²¹ V/m² where it is small.", "The remaining notes are on the crystal's structure and ground state.", "By the formula's charges, its Bi has a partly filled s shell, so in the real crystal those ions may split into two valences and open a gap. In our tests BaBiO₃, SrBiO₃ and BiO₂ were metals with one Bi site, but had gaps in lower forms with two."]}, "run_times": {"this_property": ["r²SCAN single point with electric field gradients, 2 runs (8 atoms, 800 eV cutoff): 21 s (12×12×12 k-mesh) and 23 s (15×15×15 k-mesh) on 16 vCPUs (AMD EPYC).", "r²SCAN single point (8 atoms, 9×9×9 k-mesh): 15 s on 4 vCPUs (AMD EPYC).", "Together these used 13 vCPU-minutes."]}}